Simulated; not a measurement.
{"formula": "Hf3Mn2Ru", "space_group": "Cmmm", "property": "Mössbauer parameters", "of": {"nucleus": "99Ru"}, "method": {"name": "r²SCAN", "program": "dft", "known_error": "In our tests its isomer shifts missed 11 measured ones by 0.06 mm/s on average, of a range of 1.9."}, "notes": ["The parameters are for atoms at rest. Velocities are for the γ ray of 89.4 keV. The coupling is eQVzz, for the excited level's tabulated quadrupole moment Q of +231 mb (Stone, IAEA, INDC(NDS)-0833, 2021).", "The hyperfine field rests on the calculated magnetic order, leaves out its orbital and dipolar parts, which can be as large, and isn't given as a value. In our tests on two oxides, with parallel spins, it was 0.9 and 2.9 times the measured one.", "The isomer shift is against Ru metal, from the density at the nucleus by a straight line that is fitted to the measured shifts of 11 sites. Four of those are complex ions, which we calculated in salts of our own choice. We haven't compared this nucleus's calculated couplings with measured ones.", "Spin–orbit coupling is left out, which can move the gradients at and beside Hf. In our tests it moved some heavy elements' by next to nothing, and Bi's in Bi₂Se₃ by over half.", "The gradients are those of the magnetic state, whose order, uneven filling of the orbitals or slight distortion can give a site a gradient or an asymmetry that the structure's symmetry forbids.", "The remaining notes are on the crystal's structure and ground state.", "r²SCAN can give a metal moments that are too large, or that the real one lacks, and can choose the wrong order."], "caution": "Some of these results are doubtful; see the notes after them.", "values": {"sites": {"Ru": {"isomer_shift_mm_per_s": -0.06, "quadrupole_coupling_mm_per_s": -0.1, "Vzz_1e21_V_per_m2": -1.25, "asymmetry": 0.34, "Vzz_axis": "along b", "contact_hyperfine_field_T": null}}}, "structure": {"cell": {"a": 6.462, "b": 19.122, "c": 3.214}, "sites": [["Hf", "4g", 0.2318, 0, 0], ["Hf", "8p", 0.2435, 0.1655, 0], ["Mn", "4j", 0, 0.0847, 0.5], ["Mn", "4j", 0, 0.4236, 0.5], ["Ru", "4j", 0, 0.2516, 0.5]], "relaxed_in": "r²SCAN", "starting_structure": "a calculated one from the Alexandria database"}, "ground_state": {"method": "r²SCAN", "program": "dft", "energy_above_hull_meV_per_atom": 88, "magnetic_order": "ferromagnetic"}, "notes_on_the_results": {"notes": ["At Ru, a coarser mesh of k-points changes the quadrupole coupling by 0.01 mm/s.", "At Ru the calculation gives a contact hyperfine field of −3.8 T, counted as positive along the crystal's net spin moment.", "By Löwdin's projections, Ru's d orbitals hold 7.44 electrons, and dxy + dx²−y² − (dxz + dyz)/2 − dz² is +0.01, with z along the axis of Vzz. These counts move charge from anions to cations, so they compare only between sites with like neighbours, and to about 0.03 electron. A positive imbalance makes Vzz more positive, but uneven p orbitals, which aren't counted, often outweigh it.", "The remaining notes are on the crystal's structure and ground state.", "The crystal's relaxation began in space group P4/mmm with 6 atoms in the primitive cell, and didn't keep that symmetry."]}, "run_times": {"this_property": ["r²SCAN single point with electric field gradients, 2 runs (12 atoms, spin-polarised): 74 s (432 k-points) and 2.3 min (960 k-points) on 16 vCPUs (AMD EPYC).", "r²SCAN single point (12 atoms, 432 k-points, spin-polarised): 96 s on 16 vCPUs (AMD EPYC).", "Together these used 82 vCPU-minutes."]}}